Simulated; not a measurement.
{"formula": "Mg8Au3Bi2", "space_group": "Cmmm", "property": "optical response and colour of a metal", "method": {"name": "r²SCAN", "program": "dft", "known_error": "In our tests on 21 metals, its reflectance near 633 nm missed the measured one by 4 percentage points in the median, but by 19 to 28 in copper, TiN and AuAl₂, and in an earlier test by 38 in VN."}, "notes": ["The spectrum is that of independent particles, without local fields or spin–orbit coupling. The free electrons' damping isn't calculated, but taken as 0.1 eV. The transitions between bands are smeared by 0.1 eV, and their lifetimes, which would smooth peaks and dips, are left out.", "A reflectance is a flat surface's at normal incidence, and the colour is that of its mirror reflection in daylight. They and ε are means over polarisations. The film is free-standing and has that mean ε, and the sunlight is AM1.5G. The sphere is far smaller than the wavelength, and a value for a range is a mean over photon energy. The dip is the lowest clear local minimum from 390 to 750 nm, and its place is only rough.", "r²SCAN puts the filled d bands of Au too high, so any transitions from them begin too low, in a true metal by some tenths of an eV.", "The lowest plasmon is taken as the first energy at which ε₁ rises through zero with an ε₂ under 2, or under 5 if that zero is sharp. The strongest peak of energy loss can lie far higher. Over 8 eV ε₁ often grazes zero, so the plasmon can be many eV wide, and another zero could have counted. Its energy hasn't been tested against measurement."], "structure": {"cell": {"a": 9.055, "b": 14.638, "c": 4.511}, "sites": [["Mg", "4i", 0, 0.1055, 0], ["Mg", "4i", 0, 0.3805, 0], ["Mg", "8q", 0.2512, 0.1131, 0.5], ["Au", "2c", 0.5, 0, 0.5], ["Au", "4g", 0.2556, 0, 0], ["Bi", "4j", 0, 0.2413, 0.5]], "relaxed_in": "r²SCAN", "starting_structure": "a calculated one from the Alexandria database"}, "values": {"unscreened_plasma_energy_of_free_electrons_eV": 3.28, "least_unscreened_plasma_energy_over_polarisations_eV": 2.98, "polarisation_of_plasmon_and_onset": "along c", "lowest_plasmon_eV": 10.88, "interband_onset_eV": null, "reflectance_percent": {"450 nm": 54, "550 nm": 50, "633 nm": 55, "650 nm": 55}, "permittivity_at_633_nm": {"ε1": 0.71, "ε2": 21}, "dip_in_reflectance": {"wavelength_nm": 510, "reflectance_percent": 48}, "interband_ε2": {"0.5 eV": 30, "0.75 eV": 30, "1 eV": 34, "1.25 eV": 31, "1.5 eV": 21, "2 eV": 20, "3 eV": 16, "5 eV": 4.6}, "colour_CIELAB": {"L*": 77, "a*": 5, "b*": -2, "C*": 5}, "sunlight_absorbed_by_an_opaque_piece_percent": 44, "daylight_through_a_10_nm_film_percent": 24, "width_of_hyperbolic_range_eV": 0.0, "absorption_of_a_small_sphere_in_water_um2_per_um3": {"400 to 700 nm": 15, "700 to 1350 nm": 5.4}, "mean_interband_ε2_from_800_to_2500_nm": 29}, "ground_state": {"method": "r²SCAN", "program": "dft", "energy_above_hull_meV_per_atom": 39, "magnetic_order": "none"}, "notes_on_the_results": {"notes": ["The free electrons' plasma energy is 3.28 eV (3.0 along a, 3.2 along b and 3.7 along c). The plasmon is given for light polarised along c, where the crystal conducts best. That polarisation's ε₁ first rises through zero at 0.73 eV, but with an ε₂ of 32 that is too damped to count as a plasmon. The lowest zero that is sharp, or has little loss, is the plasmon at 10.88 eV.", "Up to 8 eV, the mean ε₂ of the transitions between bands has a local peak of 34 at 1.0 eV. For light polarised along c, the ε₂ of the transitions between bands is already over 1 at 0.3 eV, the lowest energy that is looked at, so no onset is given. A clear window, in which it stays under 1 just above the plasmon, is looked for only where the plasmon lies under 5 eV.", "At 633 nm, by axis, ε is −2.6 + 17i along a, 6.7 + 29i along b and −2.0 + 17i along c. Depending on the polarisation, it reflects 54% along a, 56% along b and 53% along c, a contrast of 3 points.", "The absorption of a small sphere of it in water has no strong, clear peak between 0.5 and 5 eV, but rises to 118 μm² per μm³ by 5 eV. The sphere's plasmon needs ε₁ near −3.5 and a small ε₂.", "From 1.03 eV to 2.31 eV, ε₁ is negative for one polarisation and positive for another, and that is the widest of several such stretches. But to count as hyperbolic it has to be larger in size than ε₂ in both, and no such range is 0.05 eV wide. Within that stretch it comes nearest at 1.40 eV, where ε is −8.0 + 29i along a, 12 + 22i along b and −8.4 + 21i along c."]}, "run_times": {"this_property": ["r²SCAN single point with independent-particle optics (13 atoms, 224 k-points, 112-point k-mesh for the optics, 169 bands, k·p interpolation between the k-points): 2.1 min on 4 vCPUs (AMD EPYC)."]}}